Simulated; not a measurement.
{"formula": "Ca2InO3F", "space_group": "P4/nmm", "property": "spin–orbit splittings at the band edges", "method": {"name": "r²SCAN with spin–orbit coupling", "program": "dft", "known_error": "In our tests on 11 semiconductors with no atom heavier than tellurium, r²SCAN's split-off energies were typically 5% under the measured ones (in Carrier and Wei, arXiv:cond-mat/0403409), while its gaps are usually too narrow, and its spin splittings have had only one test against measurement (Sakano et al., arXiv:1205.3005)."}, "notes": ["The bands, and so the gap, were made self-consistent with spin–orbit coupling, with no atom moved.", "The crystal has an inversion, which with time reversal keeps every level twofold, so no band's spins are split.", "The remaining notes are on the crystal's structure and ground state.", "The gap in r²SCAN is typically 20 to 30% too narrow, by our tests."], "values": {"r²SCAN_gap_without_the_coupling_eV": 2.82, "r²SCAN_gap_with_the_coupling_eV": 2.82, "valence_top_at": "A", "conduction_bottom_at": "Γ", "valence_spin_splitting_meV": 0, "valence_spin_splitting_coefficient_α_eV_Å": 0, "conduction_spin_splitting_meV": 0, "conduction_spin_splitting_coefficient_α_eV_Å": 0}, "structure": {"origin_choice": 2, "cell": {"a": 4.066, "c": 12.291}, "sites": [["Ca", "2c", 0.25, 0.25, 0.1004], ["Ca", "2c", 0.25, 0.25, 0.3775], ["In", "2c", 0.25, 0.25, 0.7568], ["O", "2c", 0.25, 0.25, 0.9268], ["O", "4f", 0.75, 0.25, 0.2712], ["F", "2c", 0.25, 0.25, 0.5573]], "relaxed_in": "r²SCAN", "starting_structure": "a calculated one from the Open Quantum Materials Database"}, "ground_state": {"method": "r²SCAN", "program": "dft", "energy_above_hull_meV_per_atom": 210, "magnetic_order": "none"}, "notes_on_the_results": {"notes": ["Without the coupling, neither edge is a threefold level that lies clear of the other bands, so no split-off energy is given."]}, "run_times": {"this_property": ["r²SCAN+SOC single point with band energies (14 atoms, 50 k-points, with a search for the band edges over many further k-points): 8 s on 16 vCPUs (AMD EPYC)."]}}